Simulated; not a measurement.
{"formula": "NiMn(PO4)2", "space_group": "R3", "property": "Bader charges", "method": {"name": "r²SCAN+U (U = 2.4 eV on Ni and 1.7 eV on Mn), with Bader's analysis of the density", "program": "our DFT code", "known_error": "In our tests on over 100 crystals, our DFT code's and VASP's mean charges of an element differed by 0.01 e in the median, and by about 0.3 e at most, in perchlorates, where our DFT code's match a calculation with all the electrons."}, "notes": ["Sites are numbered by element in the order of the structure's list, and are given only where an element's atoms differ by 0.05 e or more.", "A Bader charge is not an oxidation state: in a salt it's usually smaller, and in an alloy it also counts how the atoms share the space.", "Our own script averages the atoms' charges, and gives any maximum of the density on a bond between two like atoms of a non-metal or metalloid to those atoms.", "The remaining notes are on the crystal's structure and ground state.", "In our tests on oxides, the gap in r²SCAN with a U missed measured ones by 0.5 eV on average, and was about as often too wide as too narrow.", "r²SCAN+U can choose the wrong magnetic order, or give one to a crystal that really has none."], "caution": "The crystal's structure or ground state is in some doubt; see the notes after the results.", "structure": {"cell": {"a": 8.396, "c": 20.152}, "sites": [["Ni", "3a", 0, 0, 0], ["Ni", "3a", 0, 0, 0.1373], ["Ni", "3a", 0, 0, 0.5003], ["Mn", "3a", 0, 0, 0.3574], ["Mn", "3a", 0, 0, 0.6407], ["Mn", "3a", 0, 0, 0.858], ["P", "9b", -0.0032, 0.7103, 0.7477], ["P", "9b", 0.0422, 0.374, 0.9142], ["O", "9b", 0.0122, 0.2102, 0.1842], ["O", "9b", 0.027, 0.1812, 0.9226], ["O", "9b", 0.0186, 0.8401, 0.4228], ["O", "9b", 0.1467, 0.4728, 0.9774], ["O", "9b", 0.1427, 0.6701, 0.479], ["O", "9b", 0.1687, 0.7035, 0.3543], ["O", "9b", 0.1692, 0.6999, 0.7355], ["O", "9b", 0.161, 0.4958, 0.2451]], "relaxed_in": "r²SCAN+U (U = 2.4 eV on Ni and 1.7 eV on Mn)", "starting_structure": "a calculated one from the Materials Project"}, "values": {"mean_charges_e": {"Ni": 1.47, "Mn": 2.14, "P": 3.9, "O": -1.43}, "charges_of_unlike_sites_e": {"O1": -1.51, "O2": -1.39, "O3": -1.39, "O4": -1.4, "O5": -1.41, "O6": -1.42, "O7": -1.5, "O8": -1.4}, "mean_basin_volumes_Å3": {"Ni": 9.5, "Mn": 6.6, "P": 2.8, "O": 14.3}}, "ground_state": {"method": "r²SCAN+U", "program": "our DFT code", "energy_above_hull_meV_per_atom": 44, "magnetic_order": "ferrimagnetic", "kind_of_order_is_decided_in_this_method": false}, "notes_on_the_results": {"notes": ["The remaining notes are on the crystal's structure and ground state.", "The magnetic order is undecided, since the lowest states are too close to rank with confidence.", "The gap depends on the order: in r²SCAN+U and on the same k-points, another state, with opposed spins and no net moment, has a gap that is 0.13 eV narrower."]}, "run_times": {"this_property": ["Our DFT code, r²SCAN+U single point with Bader charges (36 atoms, 128 k-points, spin-polarised): 1.9 min on 16 vCPUs (AMD EPYC)."]}}